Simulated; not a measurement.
{"formula": "Pd2SnGe", "space_group": "Pmc2_1", "property": "Bader charges", "method": {"name": "r²SCAN, with Bader's analysis of the density", "program": "our DFT code", "known_error": "In our tests on over 100 crystals, our DFT code's and VASP's mean charges of an element differed by 0.01 e in the median, and by about 0.3 e at most, in perchlorates, where our DFT code's match a calculation with all the electrons."}, "notes": ["Sites are numbered by element in the order of the structure's list, and are given only where an element's atoms differ by 0.05 e or more.", "A Bader charge is not an oxidation state: in a salt it's usually smaller, and in an alloy it also counts how the atoms share the space.", "Our own script averages the atoms' charges, and gives any maximum of the density on a bond between two like atoms of a non-metal or metalloid to those atoms.", "Electrons between the atoms, as in an electride, count as an atom's unless the density has a maximum there.", "The values leave out spin–orbit coupling."], "structure": {"cell": {"a": 3.714, "b": 6.479, "c": 5.954}, "sites": [["Pd", "2a", 0, 0.0508, 0], ["Pd", "2b", 0.5, 0.4236, 0.0015], ["Sn", "2a", 0, 0.3342, 0.3226], ["Ge", "2b", 0.5, 0.1592, 0.7004]], "relaxed_in": "r²SCAN", "starting_structure": "a calculated one from the Open Quantum Materials Database"}, "values": {"mean_charges_e": {"Pd": -0.47, "Sn": 0.66, "Ge": 0.28}, "charges_of_unlike_sites_e": {"Pd1": -0.42, "Pd2": -0.53}, "mean_basin_volumes_Å3": {"Pd": 18.2, "Sn": 18.5, "Ge": 16.7}}, "ground_state": {"method": "r²SCAN", "program": "our DFT code", "energy_above_hull_meV_per_atom": 31, "magnetic_order": "none"}, "notes_on_the_results": {"notes": ["The remaining notes are on the crystal's structure and ground state.", "Another structure of this formula, one from Alexandria in space group P2_1/c, lies 25 meV per atom below the crystal."]}, "run_times": {"this_property": ["Our DFT code, r²SCAN single point with Bader charges (8 atoms, 600 k-points): 1.7 min on 4 vCPUs (Intel Xeon)."]}}